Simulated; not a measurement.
{"formula": "MnO", "space_group": "Fm-3m", "property": "vacancy", "of": {"defect": "O vacancy", "charge": 0}, "method": {"name": "r²SCAN+U (U = 1.7 eV on Mn) supercell, relaxed in a fixed cell", "program": "dft", "known_error": ""}, "notes": ["It is in an antiferromagnetic supercell of 100 atoms that repeats every 10.4 Å.", "With a U, the energy of elemental O has a shift that is fitted to measured formation enthalpies.", "In the compound the chemical potential of O is at most its element's, and wherever it is lower, the vacancy costs less by as much.", "Only the neutral defect was calculated, though in a crystal with a gap a charged one may cost less.", "The remaining notes are on the crystal's structure and ground state.", "In our tests on oxides of divalent Mn or Ni, the gap in r²SCAN with a U was mostly too narrow, by up to 1.8 eV.", "r²SCAN+U can choose the wrong magnetic order, or give one to a crystal that really has none."], "caution": "Some of these results are doubtful; see the notes after them.", "values": {"formation_energy_with_its_atom_put_in_its_element_eV": 5.29, "element_as": "O₂'s fitted energy", "change_of_net_moment_muB": 0.0}, "structure": {"cell": {"a": 4.442}, "sites": [["Mn", "4a", 0, 0, 0], ["O", "4b", 0.5, 0.5, 0.5]], "relaxed_in": "r²SCAN+U (U = 1.7 eV on Mn)", "starting_structure": "a measured one from the Crystallography Open Database"}, "ground_state": {"method": "r²SCAN+U", "program": "dft", "energy_above_hull_meV_per_atom": 0, "magnetic_order": "antiferromagnetic"}, "notes_on_the_results": {"notes": ["Relaxing moves the nearest atoms: 6 Mn by 0.04 Å inwards.", "The crystal's gap in r²SCAN+U is 2.09 eV, and the vacancy leaves 2.0 electrons in it, about 1.1 eV above the valence band.", "Taken as a simple anion's, the vacancy frees two electrons. A U can hold them on single atoms, so relaxations were started with them on chosen atoms, and with none chosen. In the lowest, no single atom with a U takes up much of them. Every start ended in that state. Other placements may be lower.", "A learned potential (PET-OMat) gave DFT its first guess, and found no other low minimum by pushing the atoms around this vacancy.", "The remaining notes are on the crystal's structure and ground state.", "The lowest calculated mixture of competing phases rests on the fitted energy of Mn, with which that metal's compounds are usually off by 0.1 eV for each of its atoms, and seldom by over 0.3. Alloys and other metal-rich compounds of Mn are left out in r²SCAN+U, and one of them might lower the mixture.", "In its magnetic order, a distortion strains the crystal by up to 1.4%, which is averaged out in the structure that is given."]}, "run_times": {"this_property": ["The learned potential PET-OMat, relaxations of a supercell with a vacancy (99 atoms, 1 defect position): 36 s on 16 vCPUs (AMD EPYC).", "r²SCAN+U relaxation in a fixed cell, 4 runs (2×2×2 k-mesh, spin-polarised): from 45 s (100 atoms, 4 steps) to 3.4 min (99 atoms, 5 steps) on 16 vCPUs, summing to 7.9 min.", "r²SCAN+U single point, 2 runs (4 atoms, spin-polarised): 5 s (200 k-points) and 7 s (675 k-points) on 4 vCPUs (Intel Xeon).", "r²SCAN+U single point (99 atoms, 3×3×3 k-mesh, spin-polarised): 5.4 min on 16 vCPUs (Intel Xeon).", "Together these used 3.7 vCPU-hours.", "Its runs, timed or not, include those on the perfect crystal, but not any shared ones behind its element's energy."]}}